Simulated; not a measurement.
{"title": "On YF₃(010), SiCl₄ hands one Cl to one Y atom, and leaves with one of the surface's halogen atoms", "sort": "barrier of a ligand exchange", "process": "A model of a step in thermal atomic layer etching. Materials and reagents are varied systematically, so this pair needn't be a known or workable etch.", "equation": "F* + SiCl₄ → Cl* + SiFCl₃", "notation": "A star marks what is bound to the surface. Each gas is the one written molecule, though some would condense or form dimers, as those of Al and Ga do strongly.", "surface": "YF₃(010). The reacting atom is one of the top Y atoms, chosen for its low coordination. It starts with 8 F as neighbours, of which no F is terminal. Only paths that hand the ligand to that atom were searched.", "series": [{"series": "On fluorides and fluorinated surfaces, SiCl₄ hands one Cl to a metal atom, and leaves with one of the surface's halogen atoms", "what_changes": "the surface", "here": "YF₃(010)"}, {"series": "On YF₃(010), a reagent hands one Cl to one Y atom, and leaves with one of the surface's halogen atoms", "what_changes": "the reagent", "here": "SiCl₄"}, {"series": "On YF₃(010), MCl₄ hands one Cl to one Y atom, and leaves with one of the surface's halogen atoms", "what_changes": "the central atom M", "here": "Si"}, {"series": "On YF₃(010), a compound of Si hands one Cl to one Y atom, and leaves with one of the surface's halogen atoms", "what_changes": "the ligands that stay", "here": "SiCl₄"}, {"series": "On YF₃(010), SiCl₄ hands one Cl after another to one Y atom", "what_changes": "the number that the atom has already", "here": 0}, {"series": "On YF₃(010), SiL₄ hands one L to one Y atom, and leaves with one of the surface's halogen atoms", "what_changes": "the ligand L", "here": "Cl"}], "method": {"slab": "The slab was cut from the crystal, at r²SCAN+rVV10's lattice, as a stoichiometric and nonpolar one whose ending the learned potential PET-MAD chose. Both its sides were relaxed in r²SCAN+rVV10 before its lowest atoms were held. For this record DFT relaxed all but the 36 held atoms of the slab's 144 (Y₃₆F₁₀₈), in a periodic cell of 13.02 by 13.46 Å at 71° (1.66 nm²) that is 27.5 Å high.", "dft": "Plane-wave PAW DFT, with a cutoff of 570 eV (around which the plane waves fade out), the Γ point alone, Gaussian smearing of 0.02 eV and a dipole correction. Each gas is one molecule in a box, at the same cutoff. Structures were converged on r²SCAN+rVV10's own forces, to 0.03 eV/Å unless a doubt says otherwise, by our optimiser, in which a learned potential only chooses the next point. Each energy is then a single point with a search for lower electronic states, magnetic ones included. The values in HSE06-D3(BJ), rev-vdW-DF2, RPBE and ωB97M-V are such single points on r²SCAN+rVV10's structures, and not those methods' own minima or saddles. RPBE has no dispersion term, so can put a state that dispersion binds, as it does a large adsorbed molecule, far too high.", "search": "Paths were searched with the potential PET-MAD (PET-MAD-S 1.6, learned from r²SCAN without spin), with D3(BJ) added. From 64 choices of reacting atoms it relaxed 214 poses with the bonds half made, tried to climb from 33 of them to saddles, and drove the bonds from 20 other starts, and found 31 paths, repeats included. The choices were of these sorts: Si goes to a bridging F of the same Y atom; Si goes to a bridging F that isn't bonded to that Y atom. 4 of the lowest paths were then tried in DFT. The record gives one that runs downhill from the gas if there is one, and otherwise the lowest, preferring those without side reactions. Each saddle has a negative curvature in DFT, and was followed down on both sides. A lower path, or another reaction altogether, may exist. Any barrier between the gas and the path's start wasn't searched for in DFT. Where a path's products lie above its saddle, it was ranked mostly by their energy in the potential. The chosen path began with the reagent's centre already on the anion, so DFT also sought the way there, by drawing that bond apart. The given path starts with the steps that it found. The potential also searched for deeper bound states, from about 30 starts in which the ligand had already passed. In r²SCAN+rVV10, none had a rise to the products over 0.1 eV above the path's largest.", "zero_point_terms": "They are harmonic, from the vibrations of 8 atoms at and around the reacting bonds, with all the others held.", "warnings": "The optimiser's points go through the program's interface for dynamics, which can warn of a trajectory's energy whenever the search jumps to an unrelated structure. A real change of electronic state at a given structure shows against its single point, and is then listed as a doubt."}, "known_errors": ["This sort missed our check against the temperatures at which chlorosilanes begin to exchange Cl for F on fluoride powders, which tests only an order. Over 14 cases, the path's highest point over the free reagent in r²SCAN+rVV10 put 16 of 22 like pairs (73%) in the measured order, where the mark was 75% and chance gives 50%. No other reagent or sort of surface was tested. Si(CH₃)₄, which doesn't react, lay above SiCl₄ on 5 of the 5 fluorides that have both values, where the mark was 5 of 6. No single step's measured barrier was found.", "A search with twice the effort and another seed led DFT to a highest saddle or a product over 0.1 eV lower in 8 of 28 repeated cases (by up to 1.19 eV), and to another sort of outcome in 3. On bare oxides alone, it found a lower one in 4 of 7. A finer k-mesh changed 14 cases' energies by 0.003 eV on average (0.4% of their mean size), and by at most 0.01.", "Molecules and crystals passed our check of the changes between like cases, against measured or tabulated enthalpies, which include the vibrations that these energies lack. r²SCAN+rVV10's mean errors, with their shares of the enthalpies' mean size, were 0.17 eV (5%) for 19 sublimations of halides, 0.10 eV (9%) for 13 gaseous dimers and adducts, 0.31 eV (33%) for 9 gas reactions that each exchange two to four F for Cl (half of it from InF₃ alone) and 0.33 eV (35%) for 4 reactions that form gaseous acetylacetonates. In the first two groups its values mostly lie above the enthalpies. On r²SCAN+rVV10's structures the four shares were 4, 8, 50 and 52% in HSE06-D3(BJ); 11, 10, 39 and 46% in rev-vdW-DF2; 43, 42, 41 and 53% in RPBE; 4, 5, 35 and 24% in ωB97M-V.", "Energies are electronic ones, extrapolated to no smearing, with no zero-point, thermal or entropy terms and no spin–orbit coupling. They hold for this slab and coverage, and the slab's size wasn't varied for this case."], "reacting_bonds": {"site_and_mechanism": "Si goes to a bridging F of the same Y atom", "bonds_to_form": ["Cl149–Y27", "Si145–F128"], "bonds_to_break": ["Si145–Cl149"], "bonds_free_to_break_or_stay": ["F128–Y27", "F128–Y28"]}, "outcome": "Two saddles were found on the path.", "values": [{"quantity": "barrier", "definition": "The energy of saddle 2 less that of the path's start. It's the path's largest rise from a minimum to a later saddle.", "eV": {"r²SCAN+rVV10": 0.76, "HSE06-D3(BJ)": 0.72, "rev-vdW-DF2": 0.8, "RPBE": 1.02, "ωB97M-V": 0.79}, "agreement": "The slab's 4 methods with dispersion span 0.08 eV, or 11% of r²SCAN+rVV10's value.", "zero_point_term_to_add_eV": {"r²SCAN+rVV10": 0.0}}, {"quantity": "saddle's energy from the gas", "definition": "The energy of saddle 2 less that of the reactants apart. It's negative where the saddle lies below the gas's level.", "eV": {"r²SCAN+rVV10": 0.22, "HSE06-D3(BJ)": 0.12, "rev-vdW-DF2": 0.4, "RPBE": 1.4, "ωB97M-V": 0.24}, "agreement": "The slab's 4 methods with dispersion agree on the sign, and span 0.28 eV, or 127% of r²SCAN+rVV10's value. RPBE, without dispersion, has the same sign as r²SCAN+rVV10.", "zero_point_term_to_add_eV": {"r²SCAN+rVV10": 0.02}}, {"quantity": "reverse barrier", "definition": "The energy of saddle 2 less that of the path's end. It's the largest such rise on the way back from the path's end.", "eV": {"r²SCAN+rVV10": 1.21, "HSE06-D3(BJ)": 1.12, "rev-vdW-DF2": 1.09, "RPBE": 1.08, "ωB97M-V": 1.24}, "agreement": "The slab's 4 methods with dispersion span 0.15 eV, or 12% of r²SCAN+rVV10's value.", "zero_point_term_to_add_eV": {"r²SCAN+rVV10": -0.01}}, {"quantity": "largest rise", "definition": "Each method's own largest rise from one state to a later one, between the reactants and the products, among the states that it calculated. In r²SCAN+rVV10 it's from the path's start to saddle 2.", "eV": {"r²SCAN+rVV10": 0.76, "HSE06-D3(BJ)": 0.72, "rev-vdW-DF2": 0.8, "RPBE": 1.4, "ωB97M-V": 0.79}, "agreement": "The slab's 4 methods with dispersion span 0.08 eV, or 11% of r²SCAN+rVV10's value.", "zero_point_term_to_add_eV": {"r²SCAN+rVV10": 0.0}}, {"quantity": "adsorption energy", "definition": "The energy of the path's start less that of the reactants apart. It's negative where the gas binds, before it reacts. Only places near the reacting sites were searched.", "eV": {"r²SCAN+rVV10": -0.54, "HSE06-D3(BJ)": -0.6, "rev-vdW-DF2": -0.39, "RPBE": 0.39, "ωB97M-V": -0.55}, "agreement": "The slab's 4 methods with dispersion agree on the sign, and span 0.21 eV, or 39% of r²SCAN+rVV10's value. RPBE, without dispersion, has the opposite sign to r²SCAN+rVV10.", "zero_point_term_to_add_eV": {"r²SCAN+rVV10": 0.02}}, {"quantity": "reaction energy", "definition": "The energy of the products apart less that of the reactants apart. It's negative where the step releases energy. The surface after was relaxed from this path's end, and may not be in its lowest form.", "eV": {"r²SCAN+rVV10": -0.42, "HSE06-D3(BJ)": -0.43, "rev-vdW-DF2": -0.32, "RPBE": -0.16, "ωB97M-V": -0.44}, "agreement": "The slab's 4 methods with dispersion agree on the sign, and span 0.12 eV, or 29% of r²SCAN+rVV10's value. RPBE, without dispersion, has the same sign as r²SCAN+rVV10.", "zero_point_term_to_add_eV": {"r²SCAN+rVV10": 0.01}}, {"quantity": "reaction energy before anything leaves", "definition": "The energy of the path's end less that of the reactants apart.", "eV": {"r²SCAN+rVV10": -0.99, "HSE06-D3(BJ)": -1.0, "rev-vdW-DF2": -0.69, "RPBE": 0.33, "ωB97M-V": -1.01}, "agreement": "The slab's 4 methods with dispersion agree on the sign, and span 0.32 eV, or 32% of r²SCAN+rVV10's value. RPBE, without dispersion, has the opposite sign to r²SCAN+rVV10.", "zero_point_term_to_add_eV": {"r²SCAN+rVV10": 0.03}}, {"quantity": "desorption energy of what leaves", "definition": "The energy of the products apart less that of the path's end. It includes the surface's relaxation afterwards, and no barrier to it was searched for.", "eV": {"r²SCAN+rVV10": 0.56, "HSE06-D3(BJ)": 0.57, "rev-vdW-DF2": 0.37, "RPBE": -0.48, "ωB97M-V": 0.57}, "agreement": "The slab's 4 methods with dispersion agree on the sign, and span 0.20 eV, or 36% of r²SCAN+rVV10's value. RPBE, without dispersion, has the opposite sign to r²SCAN+rVV10.", "zero_point_term_to_add_eV": {"r²SCAN+rVV10": -0.02}}], "rate_constants": {"about": "log₁₀ of rates in s⁻¹ over one saddle at one site, by harmonic transition-state theory. Each takes its method's energies, and r²SCAN+rVV10's quantum vibrations of the atoms that the zero-point terms cover, with those under 50 cm⁻¹ raised to that. The spread is that of the methods with dispersion. It isn't the whole error, since tunnelling, other paths, anharmonic motion and the other atoms' entropy are left out. None is given where a barrier is too low for the theory, or from a molecule that the method binds by under 3kT. They haven't been checked against measurements, and aren't rates of growth or etching.", "tables": [{"of": "From the gas over saddle 2. It's for a free site and an ideal gas at 1 Torr, and holds while adsorbed molecules mostly desorb again. None is given where they would mostly fill the site.", "rates": [{"celsius": 150, "log10_per_second": {"r²SCAN+rVV10": -2.5, "HSE06-D3(BJ)": -1.4, "rev-vdW-DF2": -4.7, "RPBE": -16.6, "ωB97M-V": -2.7}, "spread_in_decades": 3.3}, {"celsius": 250, "log10_per_second": {"r²SCAN+rVV10": -1.8, "HSE06-D3(BJ)": -0.9, "rev-vdW-DF2": -3.6, "RPBE": -13.3, "ωB97M-V": -2.0}, "spread_in_decades": 2.7}, {"celsius": 350, "log10_per_second": {"r²SCAN+rVV10": -1.4, "HSE06-D3(BJ)": -0.6, "rev-vdW-DF2": -2.8, "RPBE": -10.9, "ωB97M-V": -1.5}, "spread_in_decades": 2.2}]}, {"of": "From the path's start over saddle 2. The molecule can desorb instead, so this doesn't rank gases by how readily they react.", "rates": [{"celsius": 150, "log10_per_second": {"r²SCAN+rVV10": 2.9, "HSE06-D3(BJ)": 3.3, "rev-vdW-DF2": 2.4, "RPBE": null, "ωB97M-V": 2.5}, "spread_in_decades": 0.9}, {"celsius": 250, "log10_per_second": {"r²SCAN+rVV10": 4.6, "HSE06-D3(BJ)": 5.0, "rev-vdW-DF2": 4.3, "RPBE": null, "ωB97M-V": 4.3}, "spread_in_decades": 0.7}, {"celsius": 350, "log10_per_second": {"r²SCAN+rVV10": 5.8, "HSE06-D3(BJ)": 6.1, "rev-vdW-DF2": 5.5, "RPBE": null, "ωB97M-V": 5.6}, "spread_in_decades": 0.6}]}, {"of": "Backwards from the path's end over saddle 2. The molecule can desorb instead, so this doesn't rank gases by how readily they react.", "rates": [{"celsius": 150, "log10_per_second": {"r²SCAN+rVV10": -2.1, "HSE06-D3(BJ)": -1.1, "rev-vdW-DF2": -0.8, "RPBE": null, "ωB97M-V": -2.6}, "spread_in_decades": 1.8}, {"celsius": 250, "log10_per_second": {"r²SCAN+rVV10": 0.6, "HSE06-D3(BJ)": 1.4, "rev-vdW-DF2": 1.7, "RPBE": null, "ωB97M-V": 0.2}, "spread_in_decades": 1.5}, {"celsius": 350, "log10_per_second": {"r²SCAN+rVV10": 2.4, "HSE06-D3(BJ)": 3.1, "rev-vdW-DF2": 3.4, "RPBE": null, "ωB97M-V": 2.1}, "spread_in_decades": 1.3}]}]}, "states": {"about": "All of these are r²SCAN+rVV10's, unless a key names another method. An atom's number is its place in the cell, and a bonded neighbour is any atom within about 1.3 times the sum of the covalent radii, which at a saddle can be a mere contact. Energies count from the surface before the step, with any arriving gas far away. An imaginary wavenumber is from DFT's curvature along a direction that the optimiser's model gave, so its size is a lower limit. A slab's gap and edges are those of the whole thin slab at its k-points, surface states and underside included, so they aren't the material's own. Where a molecule has no bound empty level, its LUMO is a state of its box. The dipole is the whole cell's, and is positive where its positive end is on top.", "in_order": [{"state": "the surface before the step", "is": "a minimum", "lengths_Å": {"F128–Y27": 2.22, "F128–Y28": 2.22}, "bonded_neighbours_Å": {"Y27": "8 F at 2.22 to 2.46", "Y28": "8 F at 2.22 to 2.46", "F128": "Y28 2.22, Y27 2.22"}, "bader_charges_e": {"Y27": 2.42, "Y28": 2.42, "F128": -0.8}, "gap_eV": {"r²SCAN+rVV10": 7.86, "HSE06-D3(BJ)": 9.2}, "band_edges_from_the_vacuum_eV": {"r²SCAN+rVV10": {"highest_filled": -9.49, "lowest_empty": -1.62}, "HSE06-D3(BJ)": {"highest_filled": -10.59, "lowest_empty": -1.39}}, "dipole_e_Å": 0.0}, {"state": "the arriving gas", "is": "a molecule of SiCl₄", "lengths_Å": {"Si145–Cl149": 2.02}, "bonded_neighbours_Å": {"Si145": "Cl149 2.02, Cl146 2.02, Cl147 2.02, Cl148 2.02", "Cl149": "Si145 2.02"}, "bader_charges_e": {"Si145": 3.03, "Cl149": -0.76}, "homo_lumo_gap_eV": {"r²SCAN+rVV10": 7.08, "HSE06-D3(BJ)": 7.89}}, {"state": "the path's start", "is": "a minimum", "energy_eV": -0.54, "lengths_Å": {"Cl149–Y27": 4.31, "Si145–F128": 2.99, "Si145–Cl149": 2.02, "F128–Y27": 2.21, "F128–Y28": 2.23}, "bonded_neighbours_Å": {"Y27": "8 F at 2.21 to 2.47", "Y28": "8 F at 2.23 to 2.47, Cl147 3.29", "F128": "Y27 2.21, Y28 2.23", "Si145": "Cl149 2.02, Cl146 2.02, Cl148 2.03, Cl147 2.04", "Cl149": "Si145 2.02"}, "bader_charges_e": {"Y27": 2.42, "Y28": 2.42, "F128": -0.81, "Si145": 3.03, "Cl149": -0.75, "sum over the atoms from the gas": 0.03}, "gap_eV": {"r²SCAN+rVV10": 6.81, "HSE06-D3(BJ)": 7.7}, "dipole_e_Å": 0.14, "other_bonds_since_the_reactants": "Y28–Cl147 formed"}, {"state": "saddle 1", "is": "a saddle", "energy_eV": -0.4, "lengths_Å": {"Cl149–Y27": 3.24, "Si145–F128": 2.17, "Si145–Cl149": 2.07, "F128–Y27": 2.3, "F128–Y28": 2.31}, "angles_deg": {"Si145–Cl149–Y27": 94, "F128–Y27–Cl149": 55, "Cl149–Si145–F128": 79, "Y27–F128–Si145": 125, "Y28–F128–Si145": 122}, "imaginary_wavenumber_per_cm": 85, "bonded_neighbours_Å": {"Y27": "8 F at 2.22 to 2.46, Cl149 3.24", "Y28": "8 F at 2.25 to 2.46, Cl147 3.06", "F128": "Si145 2.17, Y27 2.30, Y28 2.31", "Si145": "Cl148 2.05, Cl146 2.06, Cl147 2.07, Cl149 2.07, F128 2.17", "Cl149": "Si145 2.07, Y27 3.24"}, "bader_charges_e": {"Y27": 2.42, "Y28": 2.42, "F128": -0.84, "Si145": 3.02, "Cl149": -0.74}, "gap_eV": {"r²SCAN+rVV10": 6.04, "HSE06-D3(BJ)": 6.97}, "dipole_e_Å": -0.13, "other_bonds_since_the_reactants": "Y28–Cl147 and Y31–Cl148 formed"}, {"state": "intermediate 1", "is": "a minimum", "energy_eV": -0.42, "lengths_Å": {"Cl149–Y27": 3.1, "Si145–F128": 1.89, "Si145–Cl149": 2.1, "F128–Y27": 2.37, "F128–Y28": 2.38}, "other_bonds_since_the_reactants": "Y28–Cl147 and Y31–Cl148 formed"}, {"state": "saddle 2", "is": "a saddle", "energy_eV": 0.22, "lengths_Å": {"Cl149–Y27": 2.76, "Si145–F128": 1.69, "Si145–Cl149": 2.34, "F128–Y27": 3.39, "F128–Y28": 2.25}, "angles_deg": {"Si145–Cl149–Y27": 111, "F128–Y27–Cl149": 49, "Cl149–Si145–F128": 79, "Y27–F128–Si145": 107, "Y28–F128–Si145": 171}, "imaginary_wavenumber_per_cm": 60, "bonded_neighbours_Å": {"Y27": "F57 2.20, F124 2.24, F102 2.28, F61 2.28, F101 2.32, F67 2.40, F95 2.41, Cl149 2.76", "Y28": "8 F at 2.21 to 2.46", "F128": "Si145 1.69, Y28 2.25", "Si145": "F128 1.69, Cl146 2.05, Cl148 2.07, Cl147 2.09, Cl149 2.34", "Cl149": "Si145 2.34, Y27 2.76"}, "bader_charges_e": {"Y27": 2.4, "Y28": 2.43, "F128": -0.89, "Si145": 3.06, "Cl149": -0.72}, "gap_eV": {"r²SCAN+rVV10": 5.3, "HSE06-D3(BJ)": 6.25}, "dipole_e_Å": -0.48, "other_bonds_since_the_reactants": "Y31–Cl148 formed"}, {"state": "the path's end", "is": "a minimum", "energy_eV": -0.99, "lengths_Å": {"Cl149–Y27": 2.68, "Si145–F128": 1.59, "Si145–Cl149": 4.17, "F128–Y27": 5.21, "F128–Y28": 2.53}, "bonded_neighbours_Å": {"Y27": "F124 2.22, F57 2.24, F102 2.26, F61 2.27, F101 2.29, F95 2.40, F67 2.46, Cl149 2.68", "Y28": "8 F at 2.25 to 2.53, Cl149 2.78", "F128": "Si145 1.59, Y28 2.53", "Si145": "F128 1.59, Cl148 2.00, Cl146 2.01, Cl147 2.02", "Cl149": "Y27 2.68, Y28 2.78"}, "bader_charges_e": {"Y27": 2.39, "Y28": 2.41, "F128": -0.87, "Si145": 3.14, "Cl149": -0.74}, "gap_eV": {"r²SCAN+rVV10": 6.45, "HSE06-D3(BJ)": 7.28}, "dipole_e_Å": 0.13, "other_bonds_since_the_reactants": "Y10–Cl147 and Y28–Cl149 formed"}, {"state": "the surface after the step", "is": "a minimum", "lengths_Å": {"Cl149–Y27": 2.74}, "bonded_neighbours_Å": {"Y27": "F124 2.21, F57 2.24, F102 2.26, F61 2.27, F101 2.30, F95 2.39, F67 2.45, Cl149 2.74", "Y28": "F129 2.22, F98 2.25, F105 2.28, F102 2.28, F109 2.30, F104 2.32, F95 2.48, Cl149 2.72", "Cl149": "Y28 2.72, Y27 2.74"}, "bader_charges_e": {"Y27": 2.4, "Y28": 2.4, "Cl149": -0.75}, "gap_eV": {"r²SCAN+rVV10": 6.51, "HSE06-D3(BJ)": 7.42}, "band_edges_from_the_vacuum_eV": {"r²SCAN+rVV10": {"highest_filled": -8.3, "lowest_empty": -1.79}, "HSE06-D3(BJ)": {"highest_filled": -8.96, "lowest_empty": -1.54}}, "dipole_e_Å": -0.15, "other_bonds_since_the_reactants": "Y28–Cl149 formed"}, {"state": "the leaving gas", "is": "a molecule of SiCl₃F", "lengths_Å": {"Si145–F128": 1.57}, "bonded_neighbours_Å": {"F128": "Si145 1.57", "Si145": "F128 1.57, Cl147 2.01, Cl146 2.01, Cl148 2.01"}, "bader_charges_e": {"F128": -0.86, "Si145": 3.14}, "homo_lumo_gap_eV": {"r²SCAN+rVV10": 7.46, "HSE06-D3(BJ)": 8.19}}]}, "structures": {"about": "Positions in Å of the reacting groups and the atoms that hold them, with the vacuum along +z. The minima and saddles are r²SCAN+rVV10's. The slab is periodic in its plane, so two bonded atoms may be printed a cell apart.", "the path's start": "Y10 6.16 -0.81 14.11; Y27 10.51 5.58 14.09; Y28 9.03 2.38 14.13; Y31 6.17 5.56 14.14; F128 9.29 4.24 15.34; Si145 8.33 4.03 18.17; Cl146 7.65 3.86 20.07; Cl147 7.89 2.28 17.22; Cl148 7.33 5.58 17.30; Cl149 10.31 4.38 18.23", "saddle 1": "Y10 6.15 -0.80 14.11; Y27 10.52 5.60 14.11; Y28 9.01 2.33 14.12; Y31 6.19 5.57 14.15; F128 9.11 4.27 15.35; Si145 8.98 4.28 17.51; Cl146 8.94 4.23 19.56; Cl147 8.35 2.35 17.11; Cl148 7.55 5.70 17.12; Cl149 10.96 4.80 17.22", "saddle 2": "Y10 6.14 -0.80 14.09; Y27 10.58 5.64 14.15; Y28 8.99 2.22 14.07; Y31 6.19 5.57 14.19; F128 8.96 3.33 16.02; Si145 8.71 4.03 17.54; Cl146 9.49 4.10 19.44; Cl147 7.33 2.51 17.94; Cl148 7.46 5.62 17.12; Cl149 10.67 5.11 16.86", "the path's end": "Y10 6.14 -0.81 14.13; Y27 10.53 5.63 14.09; Y28 9.01 2.31 14.18; Y31 6.22 5.54 14.14; F128 8.03 1.71 16.43; Si145 7.54 0.95 17.74; Cl146 9.05 1.02 19.05; Cl147 7.16 -0.98 17.26; Cl148 5.92 1.89 18.45; Cl149 9.09 4.41 16.00"}, "run_times": ["search for a molecule's low forms with the learned potential OrbMol-v2, 2 runs (5 atoms): 13 to 18 s each on 8 vCPUs (AMD EPYC).", "search for the step's paths with the learned potential PET-MAD and D3(BJ) (149 atoms): 6,102 s on 16 vCPUs (AMD EPYC).", "r²SCAN+rVV10 relaxation, with the learned potential PET-MAD choosing the steps, 8 runs (144 to 149 atoms): 45 to 268 s each on 16 vCPUs (AMD EPYC, Intel Xeon).", "r²SCAN+rVV10 single point, with a search for lower electronic states, 13 runs (144 to 149 atoms): 117 to 694 s each on 16 vCPUs (AMD EPYC, Intel Xeon).", "r²SCAN+rVV10 relaxation of a molecule in the DFT code, with the learned potential PET-MAD choosing the steps, 3 runs (5 atoms): 16 to 43 s each on 8 vCPUs (AMD EPYC, Intel Xeon).", "r²SCAN+rVV10 single point of a molecule in the DFT code, with a search for lower electronic states, 5 runs (5 atoms): 22 to 35 s each on 8 vCPUs (AMD EPYC, Intel Xeon).", "r²SCAN+rVV10 search for saddles and their ends in the DFT code, with the learned potential PET-MAD choosing the steps, 2 runs (149 atoms): 1,534 to 2,183 s each on 16 vCPUs (Intel Xeon).", "rev-vdW-DF2 single point of a molecule in the DFT code, with a search for lower electronic states, 4 runs (5 atoms): 15 to 53 s each on 8 vCPUs (AMD EPYC, Intel Xeon).", "RPBE single point of a molecule in the DFT code, with a search for lower electronic states, 4 runs (5 atoms): 8 to 18 s each on 8 vCPUs (AMD EPYC, Intel Xeon).", "HSE06-D3(BJ) single point of a molecule in the DFT code, with a search for lower electronic states, 4 runs (5 atoms): 16 to 51 s each on 8 vCPUs (AMD EPYC, Intel Xeon).", "ωB97M-V single point of a molecule in the DFT code, with a search for lower electronic states, 4 runs (5 atoms): 55 to 100 s each on 8 vCPUs (AMD EPYC, Intel Xeon).", "rev-vdW-DF2 single point, with a search for lower electronic states, 3 runs (144 atoms): 46 to 113 s each on 16 vCPUs (AMD EPYC).", "RPBE single point, with a search for lower electronic states, 3 runs (144 atoms): 39 to 85 s each on 16 vCPUs (AMD EPYC).", "HSE06-D3(BJ) single point, with a search for lower electronic states, 3 runs (144 atoms): 20 to 22 s each on one H200.", "ωB97M-V single point, with a search for lower electronic states, 3 runs (144 atoms): 43 to 69 s each on one H200.", "rev-vdW-DF2 single points on 5 structures in the DFT code, with a search for lower electronic states (149 atoms): 345 s on 16 vCPUs (Intel Xeon).", "RPBE single points on 5 structures in the DFT code, with a search for lower electronic states (149 atoms): 244 s on 16 vCPUs (AMD EPYC).", "HSE06-D3(BJ) single points on 5 structures in the DFT code, with a search for lower electronic states (149 atoms): 3,133 s on 16 vCPUs (AMD EPYC).", "ωB97M-V single points on 5 structures in the DFT code, with a search for lower electronic states (149 atoms): 17,871 s on 16 vCPUs (Intel Xeon).", "r²SCAN+rVV10 force constants by finite differences in the DFT code, 6 runs (144 to 149 atoms): 263 to 2,232 s each on 16 vCPUs (AMD EPYC, Intel Xeon).", "r²SCAN+rVV10 force constants by finite differences in the DFT code, 2 runs (5 atoms): 74 to 208 s each on 8 vCPUs (AMD EPYC, Intel Xeon).", "search for bound states with the learned potential PET-MAD and D3(BJ) (149 atoms): 492 s on 16 vCPUs (AMD EPYC).", "search for low forms with the learned potential PET-MAD and D3(BJ) (144 atoms): 2,013 s on 16 vCPUs (AMD EPYC).", "r²SCAN+rVV10 relaxation of a molecule in the DFT code, with the learned potential OrbMol-v2 choosing the steps, 2 runs (5 atoms): 16 to 17 s each on 16 vCPUs (AMD EPYC)."]}